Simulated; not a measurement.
{"formula": "AlF3", "space_group": "R-3c", "property": "a dopant's or impurity's charge states, levels and formation energy", "of": {"defect": "Ce on Al's site"}, "series": ["Guests on Al's site in AlF3 (R-3c)", "Ce on Al's site in different crystals"], "results": {"r²SCAN": {"method": {"name": "r²SCAN supercell at one k-point, searched from several starting structures in PBEsol, corrected for its size, and set against HSE06's band edges", "program": "VASP 6.6.1 for the supercells and the alignment of the band edges, and our DFT code for the host's permittivities, gap in HSE06 and competing phases, with our own scripts for the search, the relaxations and the size correction", "known_error": "Levels of a 4f shell weren't checked against measurement. In r²SCAN, Eu's lay 1.1 and 2.9 eV nearer the valence band, in two crystals, than an empirical model of spectra puts them. Formation energies were checked only for 8 interstitial 3d metals in Si, and were 0.43 eV (16%) from measured ones on average, and mostly too low.", "formation_energies": "They are VASP's, and aren't shifted to our DFT code's, since no repeat in that code gave one. Only one of the host's elements is set by our DFT code's formation energy of the host. VASP's PAW files here are lighter, and on 247 binary compounds such files' formation energies differed from our DFT code's by 2% on average, but by up to 0.6 eV an ion in oxides."}, "values": {"stable_charges": null, "transition_levels": null, "formation_energy_with_fermi_level_at_valence_band_top_eV": null, "formation_energy_with_fermi_level_in_mid_gap_eV": null}}, "HSE06": {"method": {"name": "HSE06 supercell at one k-point, with the atoms relaxed from where r²SCAN left them after a search in PBEsol, and corrected for its size", "program": "Our DFT code, after the semilocal runs in VASP 6.6.1, with our own scripts for the search, the relaxations and the size correction", "known_error": "Levels of a 4f shell weren't checked against measurement. In r²SCAN, Eu's lay 1.1 and 2.9 eV nearer the valence band, in two crystals, than an empirical model of spectra puts them."}, "values": {"stable_charges": null, "transition_levels": null}}, "DD-RSH-CAM": {"method": {"name": "DD-RSH-CAM supercell at one k-point, with the atoms relaxed from where r²SCAN left them after a search in PBEsol, and corrected for its size", "program": "Our DFT code, after the semilocal runs in VASP 6.6.1, with our own scripts for the search, the relaxations and the size correction", "known_error": "Levels of a 4f shell weren't checked against measurement. In r²SCAN, Eu's lay 1.1 and 2.9 eV nearer the valence band, in two crystals, than an empirical model of spectra puts them."}, "values": {"stable_charges": null, "transition_levels": null}}}, "agreement": "No functional gave this defect settled charges or levels, so there are none to compare.", "explaining_quantities": {"about": "These are for the first supercell, and the charges that came out stable, except those whose energy is only an estimate. Each functional relaxes from the last one's structure, and stops once it's predicted to gain under 8 meV more (16 in r²SCAN, after its first step), so distances may be a few hundredths of an Å off its own minimum, or still the last one's. One k-point can split bonds that should be equal, by as much as 6% for a soft centre in a narrow gap, and so a splitting of that size doesn't show a real distortion. A guest's move off its site may be false too. Orbitals are Kohn–Sham ones at the supercell's one k-point, which misses the band edges, and count from that functional's own valence-band top with no correction for the cell's charge, so they aren't transition levels. The nearest atoms needn't all be bonded.", "host_band_edges_on_r²SCAN's_structure_with_the_mean_potentials_aligned": {"r²SCAN": {"valence_band_top_eV": 0.0, "conduction_band_bottom_eV": 9.08}, "HSE06": {"valence_band_top_eV": -1.18, "conduction_band_bottom_eV": 9.34}}, "r²SCAN": {"moments_and_shares": "within VASP's atomic spheres", "nearest_atoms_of_the_replaced_atom_Å": {"F": [1.8, 1.8, 1.8, 1.8, 1.8, 1.8]}, "by_charge": {"+1": {"is_settled": false, "nearest_atoms_Å": {"F": [2.12, 2.12, 2.12, 2.13, 2.13, 2.13]}, "guest_off_its_site_Å": 0.0, "largest_move_of_a_host_atom_Å": 0.4, "the_cell's_moment_μB": 0, "highest_filled_orbital": {"eV": 0.12, "percent_on_the_guest": 0}, "lowest_empty_orbital": {"eV": 2.56, "percent_on_the_guest": 100}}, "0": {"is_settled": false, "nearest_atoms_Å": {"F": [2.22, 2.22, 2.22, 2.22, 2.22, 2.22]}, "guest_off_its_site_Å": 0.0, "largest_move_of_a_host_atom_Å": 0.49, "the_cell's_moment_μB": 1, "moment_on_the_guest_μB": 0.98, "highest_filled_orbital": {"eV": 6.18, "percent_on_the_guest": 100}, "lowest_empty_orbital": {"eV": 7.67, "percent_on_the_guest": 98}}}}, "HSE06": {"moments_and_shares": "Hirshfeld's and Voronoi's, in our DFT code", "nearest_atoms_of_the_replaced_atom_Å": {"F": [1.8, 1.8, 1.8, 1.8, 1.8, 1.8]}, "by_charge": {"+1": {"is_settled": false, "nearest_atoms_Å": {"F": [2.11, 2.11, 2.11, 2.11, 2.11, 2.11]}, "guest_off_its_site_Å": 0.0, "largest_move_of_a_host_atom_Å": 0.38, "the_cell's_moment_μB": 0, "highest_filled_orbital": {"eV": 0.13, "percent_on_the_guest": 0}, "lowest_empty_orbital": {"eV": 5.04, "percent_on_the_guest": 97}}, "0": {"is_settled": false, "nearest_atoms_Å": {"F": [2.2, 2.21, 2.21, 2.21, 2.21, 2.21]}, "guest_off_its_site_Å": 0.0, "largest_move_of_a_host_atom_Å": 0.48, "the_cell's_moment_μB": 1, "moment_on_the_guest_μB": 1.0, "highest_filled_orbital": {"eV": 5.51, "percent_on_the_guest": 97}, "lowest_empty_orbital": {"eV": 10.72, "percent_on_the_guest": 92}}}}, "DD-RSH-CAM": {"moments_and_shares": "Hirshfeld's and Voronoi's, in our DFT code", "nearest_atoms_of_the_replaced_atom_Å": {"F": [1.77, 1.77, 1.77, 1.77, 1.77, 1.77]}, "by_charge": {"+1": {"is_settled": false, "nearest_atoms_Å": {"F": [2.09, 2.09, 2.09, 2.09, 2.09, 2.09]}, "guest_off_its_site_Å": 0.0, "largest_move_of_a_host_atom_Å": 0.42, "the_cell's_moment_μB": 0, "highest_filled_orbital": {"eV": 0.09, "percent_on_the_guest": 0}, "lowest_empty_orbital": {"eV": 11.88, "percent_on_the_guest": 95}}, "0": {"is_settled": false, "nearest_atoms_Å": {"F": [2.2, 2.2, 2.2, 2.2, 2.2, 2.2]}, "guest_off_its_site_Å": 0.0, "largest_move_of_a_host_atom_Å": 0.55, "the_cell's_moment_μB": 1, "moment_on_the_guest_μB": 1.0, "highest_filled_orbital": {"eV": 4.58, "percent_on_the_guest": 98}, "lowest_empty_orbital": {"eV": 16.24, "percent_on_the_guest": 36}}, "-1": {"is_settled": false, "nearest_atoms_Å": {"F": [2.24, 2.24, 2.25, 2.29, 2.29, 2.29]}, "guest_off_its_site_Å": 0.33, "largest_move_of_a_host_atom_Å": 0.81, "the_cell's_moment_μB": 2, "moment_on_the_guest_μB": 1.57, "highest_filled_orbital": {"eV": 12.38, "percent_on_the_guest": 44}, "lowest_empty_orbital": {"eV": 16.34, "percent_on_the_guest": 2}}}}}, "structure": {"host": {"relaxed_in": "r²SCAN", "relaxed_by": "our DFT code", "cell": {"a": 4.884, "c": 12.484}, "sites": [["Al", "6b", 0, 0, 0], ["F", "18e", 0.4135, 0, 0.25]], "starting_structure": "a measured one from the Crystallography Open Database"}, "defect_in_r²SCAN": {"supercell_vectors_Å": [[-4.884, -8.459, 0.0], [-9.768, 0.0, 0.0], [-4.884, -2.82, -8.323]], "the_16_nearest_atoms_from_the_guest_by_charge_Å": {"+1, not settled": [["F", -0.73, -1.59, -1.2], ["F", 1.74, 0.16, -1.2], ["F", -1.75, -0.16, 1.2], ["F", -1.01, 1.43, -1.21], ["F", 1.01, -1.43, 1.2], ["F", 0.73, 1.59, 1.2], ["F", -2.0, -2.73, 0.97], ["F", 2.0, 2.73, -0.97], ["F", -1.36, 3.1, 0.98], ["F", 1.37, -3.1, -0.98], ["F", 3.37, -0.37, 0.98], ["F", -3.37, 0.37, -0.98], ["Al", -2.55, -1.46, 2.16], ["Al", 2.55, 1.46, -2.16], ["Al", -0.01, -2.94, -2.16], ["Al", -2.54, 1.47, -2.17]], "0, not settled": [["F", 1.83, 0.13, -1.24], ["F", -1.84, -0.13, 1.24], ["F", 0.8, 1.66, 1.24], ["F", -0.8, -1.66, -1.24], ["F", -1.03, 1.52, -1.24], ["F", 1.03, -1.52, 1.24], ["F", 2.0, 2.74, -0.98], ["F", -2.01, -2.74, 0.97], ["F", -1.37, 3.11, 0.98], ["F", 1.37, -3.11, -0.98], ["F", 3.38, -0.37, 0.98], ["F", -3.38, 0.37, -0.98], ["Al", 2.54, 1.44, -2.15], ["Al", -2.55, -1.44, 2.15], ["Al", 2.52, -1.49, 2.15], ["Al", 0.03, 2.92, 2.15]]}}}, "notes": {"on all the methods": ["Charges from +1 to −1 were calculated, in a supercell of 64 atoms whose images lie 9.8 Å apart. There, at one mean-value k-point, away from Γ, VASP relaxed 13 defect structures with PBEsol, and then, with r²SCAN, the best at each charge that the defect held. A relaxation stops, often at its first step in the second functional, once it is predicted to gain under 4 meV more in the first or 8 meV in the second (16 after its first step), and that gain is counted. One that runs out of steps may have up to 50 meV left. The size correction (after Kumagai and Oba) uses a static permittivity of 4.7 to 5.0 by axis.", "Only the nearest neighbours are listed, so longer bonds may be left out.", "Every value leaves out spin–orbit coupling, which in r²SCAN hardly changes the host's gap.", "The host was relaxed with its symmetry kept. On a coarser k-mesh that both codes took, VASP's gap with the supercell's PAW files differs from our DFT code's in HSE06 by −0.041 eV (−0.4%), and in DD-RSH-CAM by −0.172 eV (−1.1%). The conduction-band bottom is set by our DFT code's gap, so depths below it from VASP's cells would change by as much against VASP's own.", "DD-RSH-CAM's share of exact exchange comes from the electronic permittivity in r²SCAN, and wasn't made self-consistent. Fitted to the screening in the random-phase approximation on r²SCAN's bands, its inverse range is 1.55 Å⁻¹.", "The search can miss a lower structure. In the quickest 59 settled defects of a random sample, twelve further random starting structures at each charge that they held lowered the least energy at some Fermi level by over 0.1 eV in 8, in r²SCAN's first supercell, and by up to 1.3 eV (26% of that gap). This record's search had no such random structures.", "To scale any error here, 0.1 eV is 0.95% of this crystal's gap in HSE06. The tests and other runs of ours that the methods' notes cite mostly used earlier builds of the programs."], "on r²SCAN": ["The band edges are HSE06's, by our DFT code, 10.5 eV apart, with the top placed by VASP. Aligned by the mean electrostatic potential, HSE06's valence-band top lies 1.18 eV below r²SCAN's, and its conduction-band bottom 0.26 eV above r²SCAN's, whose gap is 9.08 eV with the supercell's settings. Unless it is said below, a deep level stays put while those edges move, so its depth changes by that edge's shift.", "The defect's levels aren't settled, since at a charge of −1 a run didn't finish or didn't settle.", "The study goes on without counting those runs of the defect, so none of the numbers below is settled. As the Fermi level rises through the gap, the defect's charge goes from +1 to 0. (+1/0) lies 4.78 eV above the valence-band top and 5.73 eV below the conduction-band bottom. A missing state could only deepen the donor level.", "At a charge of +1, it has 6 F at 2.13 Å, where Al had 6 F at 1.80 Å. At a charge of 0, with one unpaired electron and 97% of the atoms' spin on one Ce, it has 6 F at 2.22 Å, where Al had 6 F at 1.80 Å.", "Formation energy, not settled: 0.64 eV with the Fermi level in mid-gap (−4.15 eV at the valence-band top and 0.64 eV at the conduction-band bottom), with chemical potentials of zero.", "At a charge of +1 the defect can capture an electron from the conduction-band bottom, which frees 5.73 eV. Its luminescence isn't settled, since its levels aren't, so these numbers are only for information. The atoms then move, by 1.4 amu^½ Å in mass-weighted distance, and give 1.45 eV to phonons, so the emission peaks at 4.28 eV. Of that relaxation, 0.68 eV is the correction for the cell's size, mostly for the ions' polarisation beyond it. The motion and its forces are only those within the cell. By the forces that set off that motion, the phonons' mean energy is 82 meV, and so the Huang–Rhys factor is 18. That makes the band 0.81 eV wide at half its height in the cold, and 0.85 eV at 300 K. The two states' parabolas cross 3.2 eV up, which is the classical barrier to capture without light. Any error in HSE06's gap passes into these energies.", "At a charge of −1 at least one starting structure didn't settle, or moved atoms too far out for this cell, and is left out. Where Ce has a partly filled d or f shell, its levels are less sure, since r²SCAN misplaces such a shell. Spin–orbit coupling is left out, though it is strong in the f shell of Ce.", "The formation energies count from the elements at 0 K, and not from a real growth, since a compound that limits that is held out so that predictions can be checked on it. So they don't tell how readily the defect forms, and may be below zero."], "on HSE06": ["The defect's levels aren't settled, since at a charge of −1 a run didn't finish or didn't settle. The study goes on without counting those runs of the defect, so none of the numbers below is settled.", "Our DFT code then relaxed the perfect cell and three of the defect's structures in HSE06, on the same lattice. The perfect cell's atoms moved by up to 0.01 Å, which gained 0.02 eV, and the defect's structures were given the same moves beforehand. The valence-band top and the gap of 10.54 eV are HSE06's by our DFT code for the crystal's own cell, whose atoms were relaxed likewise, but on a k-mesh and with its symmetry kept. That widened the gap by 0.03 eV.", "At each structure's end our DFT code searched for a lower electronic state, with the net spin free. The atoms were held in that search, so it can miss a state that is lower only once they have moved. For the states that count it found none more than 0.03 eV lower.", "As the Fermi level rises through the gap, the defect's charge goes from +1 to 0. (+1/0) lies 4.52 eV above the valence-band top and 6.03 eV below the conduction-band bottom.", "Counting from the valence-band top, the study from r²SCAN's energies, in HSE06's gap of 10.52 eV on r²SCAN's structure, has (+1/0) at 4.78 eV.", "At a charge of +1, it has 6 F at 2.11 Å, where Al had 6 F at 1.80 Å. At a charge of 0, with one unpaired electron and 99% of the atoms' spin on one Ce, it has 6 F at 2.21 Å, where Al had 6 F at 1.80 Å.", "The defect's own relaxation in HSE06 gained 0.02 eV at +1, 0.00 eV at 0 and 0.04 eV at −1.", "At a charge of +1 the defect can capture an electron from the conduction-band bottom, which frees 6.03 eV. Its luminescence isn't settled, since its levels aren't, so these numbers are only for information. The atoms then move, by 1.5 amu^½ Å in mass-weighted distance, and give 1.61 eV to phonons, so the emission peaks at 4.42 eV. Of that relaxation, 0.69 eV is the correction for the cell's size, mostly for the ions' polarisation beyond it. The motion and its forces are only those within the cell. By the forces that set off that motion, the phonons' mean energy is 84 meV, and so the Huang–Rhys factor is 19. That makes the band 0.87 eV wide at half its height in the cold, and 0.90 eV at 300 K. The two states' parabolas cross 3.0 eV up, which is the classical barrier to capture without light. Any error in HSE06's gap passes into these energies.", "At a charge of −1 at least one starting structure didn't settle, or moved atoms too far out for this cell, and is left out. Where Ce has a partly filled d or f shell, its levels are less sure, since its starting structures and spins come from semilocal functionals, and a hybrid too can misplace such a shell. Spin–orbit coupling is left out, though it is strong in the f shell of Ce."], "on DD-RSH-CAM": ["The defect's levels aren't settled, since at a charge of −1 a run didn't finish or didn't settle. The study goes on without counting those runs of the defect, so none of the numbers below is settled.", "Our DFT code then relaxed the perfect cell and three of the defect's structures in DD-RSH-CAM, on the same lattice. The perfect cell's atoms moved by up to 0.14 Å, which gained 0.98 eV, and the defect's structures were given the same moves beforehand. The valence-band top and the gap of 15.53 eV are DD-RSH-CAM's by our DFT code for the crystal's own cell, whose atoms were relaxed likewise, but on a k-mesh and with its symmetry kept. That widened the gap by 0.12 eV. DD-RSH-CAM's share of exact exchange falls from 100% at short range to 51% at long range, which is the inverse of the crystal's electronic permittivity, and is half way between at 0.3 Å.", "At each structure's end our DFT code searched for a lower electronic state, with the net spin free. The atoms were held in that search, so it can miss a state that is lower only once they have moved. For the states that count it found none more than 0.03 eV lower.", "As the Fermi level rises through the gap, the defect's charge goes from +1 to 0, then −1. (+1/0) lies 7.67 eV above the valence-band top and 7.86 eV below the conduction-band bottom. (0/−1) lies 14.72 eV above the valence-band top and 0.81 eV below the conduction-band bottom.", "Counting from the valence-band top, the study from r²SCAN's energies, in HSE06's gap of 10.5 eV, has (+1/0) at 4.78 eV. That puts (+1/0) 5.73 eV below HSE06's conduction-band bottom.", "At a charge of +1, it has 6 F at 2.09 Å, where Al had 6 F at 1.77 Å. At a charge of 0, with one unpaired electron and 99% of the atoms' spin on one Ce, it has 6 F at 2.20 Å, where Al had 6 F at 1.77 Å. At a charge of −1, with two unpaired electrons and 79% of the atoms' spin on one Ce, it has 6 F at 2.24 to 2.29 Å, where Al had 6 F at 1.77 Å, and lies 0.3 Å off the site, and 3 F atoms have moved 0.8 Å away from the defect's site.", "The defect's own relaxation in DD-RSH-CAM gained 0.12 eV at +1, 0.21 eV at 0 and 0.42 eV at −1.", "At a charge of +1 the defect can capture an electron from the conduction-band bottom, which frees 7.86 eV. Its luminescence isn't settled, since its levels aren't, so these numbers are only for information. The atoms then move, by 1.7 amu^½ Å in mass-weighted distance, and give 1.77 eV to phonons, so the emission peaks at 6.08 eV. Of that relaxation, 0.72 eV is the correction for the cell's size, mostly for the ions' polarisation beyond it. The motion and its forces are only those within the cell. By the forces that set off that motion, the phonons' mean energy is 88 meV, and so the Huang–Rhys factor is 20. That makes the band 0.93 eV wide at half its height in the cold, and 0.96 eV at 300 K. The two states' parabolas cross 5.2 eV up, which is the classical barrier to capture without light. Any error in DD-RSH-CAM's gap passes into these energies.", "At a charge of −1 at least one starting structure didn't settle, or moved atoms too far out for this cell, and is left out. Where Ce has a partly filled d or f shell, its levels are less sure, since its starting structures and spins come from semilocal functionals, and a hybrid too can misplace such a shell. Spin–orbit coupling is left out, though it is strong in the f shell of Ce."]}, "run_times": ["HSE06 single point, with a search for lower states, in our DFT code, 2 runs (64 atoms): 109 to 365 s each on 8 vCPUs (AMD EPYC).", "HSE06 relaxation, with a search for lower states, in our DFT code, 4 runs (64 atoms): 71 to 892 s each on 8 vCPUs (AMD EPYC, Intel Xeon).", "HSE06 band edges of the host in our DFT code (8 atoms): 6 s on 16 vCPUs (AMD EPYC).", "HSE06 relaxation of the host's own cell in our DFT code (8 atoms): 19 s on 8 vCPUs (AMD EPYC).", "HSE06 band edges of the host in our DFT code (8 atoms): 10 s on 8 vCPUs (AMD EPYC).", "DD-RSH-CAM single point, with a search for lower states, in our DFT code, 2 runs (64 atoms): 190 to 852 s each on 8 vCPUs (AMD EPYC).", "DD-RSH-CAM relaxation, with a search for lower states, in our DFT code, 4 runs (64 atoms): 182 to 4,703 s each on 8 vCPUs (AMD EPYC, Intel Xeon).", "DD-RSH-CAM band edges of the host in our DFT code (8 atoms): 11 s on 16 vCPUs (AMD EPYC).", "DD-RSH-CAM relaxation of the host's own cell in our DFT code (8 atoms): 32 s on 8 vCPUs (AMD EPYC).", "DD-RSH-CAM band edges of the host in our DFT code (8 atoms): 18 s on 8 vCPUs (AMD EPYC)."]}